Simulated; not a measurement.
{"formula": "CaVSb3", "space_group": "Pbcm", "property": "plasma frequency and Fermi velocity", "method": {"name": "r²SCAN+rVV10", "program": "The DFT code and BoltzTraP2 26.3.1", "known_error": "In our tests on 28 metals, its plasma frequencies missed the measured ones by 13% in the median and were mostly too high, most of all in the magnets Fe and FeSn, at 1.7 and 2.6 times the measured."}, "notes": ["BoltzTraP2 interpolated the bands from 9933 irreducible k-points. The sums over the Fermi surface are at 300 K, without spin–orbit coupling. The plasma frequency is Drude's, unscreened. All electrons are taken to have one mean free path λ, which isn't calculated. Correlations that make electrons heavier are left out.", "These are the figures of the magnetic order that is given, and can change much with that order.", "The remaining notes are on the crystal's structure and ground state.", "r²SCAN+rVV10 can give a metal moments that are too large, or that the real one lacks, and can choose the wrong order."], "caution": "Some of these results are doubtful; see the notes after them.", "structure": {"cell": {"a": 13.317, "b": 6.04, "c": 6.26}, "sites": [["Ca", "4d", 0.188, 0.0038, 0.25], ["V", "4c", 0.5897, 0.25, 0], ["Sb", "4c", 0.9954, 0.25, 0], ["Sb", "4d", 0.2841, 0.4917, 0.25], ["Sb", "4d", 0.4302, 0.1234, 0.25]], "relaxed_in": "r²SCAN+rVV10", "starting_structure": "a calculated one from the Alexandria database"}, "values": {"plasma_frequency_eV": 3.75, "rms_fermi_velocity_1e5_m_per_s": 8.29, "resistivity_times_mean_free_path_1e-16_ohm_m2": 39.7, "lowest_plasma_frequency_eV": 0.46, "highest_plasma_frequency_eV": 5.03, "resistivity_times_mean_free_path_along_best_axis_1e-16_ohm_m2": 24.7, "resistivity_times_mean_free_path_along_worst_axis_1e-16_ohm_m2": 509}, "ground_state": {"method": "r²SCAN+rVV10", "program": "dft", "energy_above_hull_meV_per_atom": 12, "magnetic_order": "antiferromagnetic"}, "notes_on_the_results": {"notes": ["The plasma frequency is 5.03 eV along c, 4.08 along b and 0.46 along a, with a root mean square of 3.75. On their own k-mesh, these sums have 0.20 states per eV and atom at the Fermi level.", "The resistivity times λ is 24.7 × 10⁻¹⁶ Ω m² along c, 30.3 along b and 509 along a, with a harmonic mean of 39.7.", "These figures aren't quite converged: between the two densest k-meshes that were used, the lowest, the middle and the highest plasma frequency differ by 0.02, 0.25 and 0.12 eV, and their root mean square by 4%."]}, "run_times": {"this_property": ["r²SCAN+rVV10 single point with band energies, 38 runs (20 atoms, 180 k-points, spin-polarised): from 2.2 min (bands at 198 k-points) to 9.2 min (bands at 552 k-points) on 16 vCPUs, summing to 2.8 h.", "BoltzTraP2, band interpolation and Boltzmann transport, 5 runs (20 atoms): from 3 s (12 bands, 40 irreducible k-points) to 46 s (14 bands, 1,331 irreducible k-points) on 4 vCPUs (AMD EPYC), summing to 82 s.", "BoltzTraP2, band interpolation and Boltzmann transport, 2 runs (20 atoms, 14 bands): 52 s (3,600 irreducible k-points) and 6.3 min (9,933 irreducible k-points) on 32 vCPUs (AMD EPYC).", "Together these used 48 vCPU-hours."]}}